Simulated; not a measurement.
{"formula": "MgHgSi2P4", "space_group": "I-4", "property": "point defect", "of": {"defect": "Hg vacancy"}, "method": {"name": "HSE06 supercell at one k-point, with the atoms held where r²SCAN left them after a search in PBEsol, and corrected for its size", "program": "VASP 6.6.1, with our DFT code for the band gap and the permittivities, and pydefect 0.10.1 for the correction", "known_error": "This sort of defect wasn't checked systematically, but donors' levels deeper than 0.1 eV were 0.3 eV from measured ones on average, and anion vacancies' 0.5 eV; it binds localised holes less deeply than our study in r²SCAN, by up to 2 eV in the widest gaps."}, "notes": ["Charges from +4 to −2 were calculated, in a supercell of 48 atoms whose images lie 10.4 Å apart. There, at one mean-value k-point, away from Γ, VASP relaxed 36 defect structures with PBEsol, and then, with r²SCAN, the best at each charge that the defect held. A relaxation stops, often at its first step in the second functional, once it is predicted to gain under 4 meV more in the first or 8 meV in the second, and that gain is counted. One that runs out of steps may have up to 50 meV left. The size correction (after Kumagai and Oba) uses a static permittivity of 12.2 to 13.0 by axis.", "VASP then ran HSE06 on six of the defect's structures and on the perfect cell, with the atoms held. Those are the states that were stable in r²SCAN or might become so, and the hybrid hasn't tested any other charge. The valence-band top is the perfect cell's highest level, moved by r²SCAN's step from its k-point to the true top, and the gap of 2.2 eV is HSE06's by our DFT code. These values leave out spin–orbit coupling, which hardly changes the ground state's gap.", "The remaining notes are on the crystal's structure and ground state.", "The gap in r²SCAN is typically 20 to 30% too narrow, by our tests."], "caution": "Some of these results are doubtful; see the notes after them.", "values": {"host_band_gap_eV": 2.2, "stable_charges": null, "transition_levels": [{"charges": "+4/+2", "above_valence_band_eV": null, "below_conduction_band_eV": null}, {"charges": "+2/0", "above_valence_band_eV": null, "below_conduction_band_eV": null}, {"charges": "0/-1", "above_valence_band_eV": 0.58, "below_conduction_band_eV": 1.62}, {"charges": "-1/-2", "above_valence_band_eV": 0.74, "below_conduction_band_eV": 1.46}]}, "structure": {"cell": {"a": 5.675, "c": 10.427}, "sites": [["Mg", "2a", 0, 0, 0], ["Hg", "2c", 0, 0.5, 0.25], ["Si", "2b", 0, 0, 0.5], ["Si", "2d", 0, 0.5, 0.75], ["P", "8g", 0.2064, 0.7467, 0.6231]], "relaxed_in": "r²SCAN", "starting_structure": "a calculated one from the Open Quantum Materials Database"}, "ground_state": {"method": "r²SCAN", "program": "our DFT code", "energy_above_hull_meV_per_atom": 0, "magnetic_order": "none"}, "notes_on_the_results": {"notes": ["A hybrid can put a charge's structures and spins in another order than r²SCAN does, and tends to favour bonds between anions. So any other one that r²SCAN had relaxed was to be repeated too, if by r²SCAN's differences of energy it would come within 0.2 eV of being stable in HSE06, within 0.5 eV at a charge that HSE06 hadn't yet run, or within 0.8 eV where it has more such bonds than r²SCAN's choice. That added one run, at a charge of 0, but that changes none of the stable states. Three further states at a charge of +3 and +1 were left out, since r²SCAN holds their carriers only loosely. One of them may be stable all the same.", "As the Fermi level rises through the gap, the defect's charge seems to go from +4 to +2, then 0, then −1, then −2. (+4/+2) isn't settled: at a charge of +3, no state was found that holds its electron, but with a calculated band mass of 0.32 free-electron masses that would be bound too tightly for a hydrogen-like model. Whatever that state's energy, the charges +4 and +2 cross 0.31 eV above the valence-band top and 1.89 eV below the conduction-band bottom. The charge of +2 may not be stable at all, since the state at a charge of +3 may lie lower. (0/−1) lies 0.58 eV above the valence-band top and 1.62 eV below the conduction-band bottom. (−1/−2) lies 0.74 eV above the valence-band top and 1.46 eV below the conduction-band bottom.", "At a charge of −2, its 4 nearest P (at first 2.57 Å away) move about 0.2 Å inwards. At a charge of −1, with one unpaired electron and 63% of the atoms' spin on one P, its 4 nearest P (at first 2.57 Å away) move by up to 0.1 Å outwards and 0.3 Å inwards. At a charge of 0, one P atom nearby moves 1.3 Å, and then has 1 P at 2.26 Å, 1 Si at 2.30 Å and 1 Mg at 2.57 Å, while one other P atom moves 0.7 Å. At a charge of +2, one P atom nearby moves 2.7 Å, into the empty site, and then has 3 P at 2.24 to 2.40 Å. At a charge of +4, one P atom nearby moves 2.6 Å, into the empty site, and then has 3 P at 2.24 to 2.38 Å.", "With self-interaction taken out, the study in r²SCAN traps a hole 0.73 eV from the valence-band top, at a charge of −1. Methods can differ by half an eV or more on such a carrier, even on one structure.", "At a charge of +2 at least one starting structure didn't settle, or rearranged the whole cell, and is left out. At a charge of 0 or above, the vacancy's holes can bond the anions around it in many ways. So further starting structures brought those anions together, or moved one towards the empty site. The most promising new structures, if any, were also relaxed in r²SCAN, and count where it finds them clearly lower. A still lower one isn't ruled out.", "These further numbers aren't settled. Another state at a charge of −1 isn't counted, since a carrier has a wide orbital, which in so small a cell gains too much by exchange with itself. If it is counted, then by HSE06's own states, at +4, +2, 0, −1 and −2, (0/−1) lies 0.56 eV above the valence-band top, and (−1/−2) lies 0.76 eV above the valence-band top. The energy of so spread a hole depends on the cell. At its one k-point, the perfect crystal's highest filled level lies 0.12 eV below the valence-band top, and the hole gains up to 0.13 eV by exchange with itself.", "At a charge of +2 and +4 it has in effect become P on Hg's site beside a vacancy of P. No barrier to that change was calculated, so a plain vacancy may persist, with other levels. Only the nearest neighbours are listed, so longer bonds may be left out.", "The charge −1 is stable by only 0.08 eV, which is within this method's error, so it may not be stable at all.", "Separate calculations, on this crystal or similar ones, suggest that, at a charge of +4 or +2, the vacancy may have a lower structure than this search found. So the values that this is estimated to change most aren't given, and others may be off by some tenths of an eV. The other values and notes are for the structures that were found, which may persist behind a barrier that wasn't calculated."]}, "run_times": {"this_property": ["Our DFT code, r²SCAN single point (8 atoms, 4×4×4 k-mesh): 7 s on 4 vCPUs (AMD EPYC).", "Our DFT code, HSE06 single point with band energies (8 atoms, 4×4×4 k-mesh, bands at 6 k-points): 59 s on 16 vCPUs (AMD EPYC).", "Our DFT code, r²SCAN single point with band energies (8 atoms, 5×5×5 k-mesh, bands at 4 k-points): 7 s on 4 vCPUs (AMD EPYC).", "Our DFT code, r²SCAN DFPT Γ-point phonons, permittivity and Born charges with their ground state (8 atoms, 5×5×5 k-mesh, further k-points of its own for the field's response): 32 s on 16 vCPUs (AMD EPYC).", "pydefect, finite-size charge corrections, 50 runs: 2 to 3 s each on 4 vCPUs, summing to 1.8 min.", "Its runs, timed or not, include those on the perfect crystal, and the semilocal search for the defect's structures."]}}